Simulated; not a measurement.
{"formula": "MgZn3Se4", "space_group": "P-43m", "property": "a dopant's or impurity's charge states, levels and formation energy", "of": {"defect": "Al on Zn's site"}, "series": ["Guests on Zn's site in MgZn3Se4 (P-43m)", "Al on Zn's site in different crystals"], "results": {"r²SCAN": {"method": {"name": "r²SCAN supercell at one k-point, searched from several starting structures in PBEsol, corrected for its size, and set against HSE06's band edges, with the energies of the states that are stable or nearly so from a larger supercell of 96 atoms", "program": "VASP 6.6.1 for the supercells and the alignment of the band edges, and our DFT code for the host's permittivities, gap in HSE06 and competing phases, with our own scripts for the search, the relaxations and the size correction", "known_error": "As it's run here, 16 levels of single donors were 0.12 eV from measured ones on average, or 39% of their mean depth. It gave no value for 4 more, which may be the harder ones. The tests of the method as it's run here weren't blind: the calculation, and our rules for which values count, were refined after results on those cases had been seen, though nothing was fitted to them. With earlier builds and no larger supercell, a blind test missed our pass mark on 20 donors, whose depths were 0.15 eV from measured ones on average (75% of the mean depth). Formation energies were checked only for 8 interstitial 3d metals in Si, and were 0.43 eV (16%) from measured ones on average, and mostly too low.", "formation_energies": "They are VASP's, all shifted by under 0.01 eV, which is our DFT code's difference from it on single points at a charge of +1, each with its own elements. That is because VASP's PAW files here are lighter."}, "values": {"host_band_gap_in_HSE06_eV": 2.64, "stable_charges": [1, 0], "transition_levels": [{"charges": "+1/0", "rests_on": "a hydrogen-like model with r²SCAN's band mass", "above_valence_band_eV": 2.61, "below_conduction_band_eV": 0.03, "kind": "shallow donor"}], "formation_energy_with_fermi_level_at_valence_band_top_eV": {"+1": -1.74, "0": 0.88, "-1": 4.3}, "formation_energy_with_fermi_level_in_mid_gap_eV": -0.42, "growth_for_these_energies": {"favours_the_defect": "most", "chemical_potentials_from_elements_at_0_K_eV": {"Al": -0.07, "Zn": 0.0}, "in_equilibrium_with": ["the phases into which the crystal would decompose, in its place", "elemental Zn", "solid ZnSe from the Materials Project", "solid ZnAl₂Se₄ from the Materials Project"]}}, "bader_charges": {"method": "Bader's partition of r²SCAN's density in our DFT code, on VASP's structures and spins, in units of e. They are usually much smaller than formal charges.", "by_the_cell's_charge": {"+1": {"guest": 2.25, "atom_that_it_replaces": 0.84, "nearest_neighbours": [{"element": "Se", "count": 4, "mean_charge": -1.27, "in_the_perfect_crystal": -1.04}]}}}, "second_code": {"method": "Our DFT code repeated the stable states in r²SCAN as single points on VASP's structures and spins, with its own PAW files and its own energies of the elements. It then searched each for a lower electronic state, with the spin free and the atoms held. The structures, the band edges, any change in a larger supercell and any hydrogen-like estimate are taken from the first calculation, so those aren't checked.", "formation_energy_from_the_elements_in_mid_gap": {"VASP_eV": -0.48, "dft_eV": -0.48, "difference_as_percent": 0.4}, "search_by_charge": {"+1": "It found no state more than 0.05 eV lower."}}}, "HSE06": {"method": {"name": "HSE06 supercell at one k-point, with the atoms relaxed from where r²SCAN left them after a search in PBEsol, and corrected for its size, with r²SCAN's changes of energy in a larger supercell of 96 atoms", "program": "Our DFT code, after the semilocal runs in VASP 6.6.1, with our own scripts for the search, the relaxations and the size correction", "known_error": "As it's run here, 19 levels of single donors were 0.10 eV from measured ones on average, or 32% of their mean depth. It gave no value for 1 more, which may be the harder ones. The tests of the method as it's run here weren't blind: the calculation, and our rules for which values count, were refined after results on those cases had been seen, though nothing was fitted to them. With an earlier build of VASP, no larger supercell and the atoms held, a blind test missed our pass mark on 20 donors, whose depths were 0.13 eV from measured ones on average (59% of the mean depth)."}, "values": {"host_band_gap_eV": 2.64, "stable_charges": [1, 0], "transition_levels": [{"charges": "+1/0", "rests_on": "a hydrogen-like model with r²SCAN's band mass", "above_valence_band_eV": 2.61, "below_conduction_band_eV": 0.03, "kind": "shallow donor"}]}}, "DD-RSH-CAM": {"method": {"name": "DD-RSH-CAM supercell at one k-point, with the atoms relaxed from where r²SCAN left them after a search in PBEsol, and corrected for its size, with r²SCAN's changes of energy in a larger supercell of 96 atoms", "program": "Our DFT code, after the semilocal runs in VASP 6.6.1, with our own scripts for the search, the relaxations and the size correction", "known_error": "As it's run here, 20 levels of single donors were 0.15 eV from measured ones on average, or 50% of their mean depth, and mostly too deep. The tests of the method as it's run here weren't blind: the calculation, and our rules for which values count, were refined after results on those cases had been seen, though nothing was fitted to them. With an earlier build of VASP, no larger supercell and the atoms held, a blind test missed our pass mark on 17 donors, whose depths were 0.19 eV from measured ones on average (79% of the mean depth)."}, "values": {"host_band_gap_eV": 3.37, "stable_charges": [1, 0], "transition_levels": [{"charges": "+1/0", "rests_on": "a hydrogen-like model with r²SCAN's band mass", "above_valence_band_eV": 3.34, "below_conduction_band_eV": 0.03, "kind": "shallow donor"}]}}}, "agreement": "The functionals r²SCAN, HSE06 and DD-RSH-CAM agree that this defect can turn positive (a donor level), and that it is stable at a charge of +1 and 0. A level counts here however deep it is, and needn't dope the crystal. The one level that can be compared is (+1/0): r²SCAN, HSE06 and DD-RSH-CAM make it shallow by the same hydrogen-like model, and differ by under 1% of the gap. These results aren't independent: the hybrids start from r²SCAN's structures and spins, or from each other's, and try no other charge, and r²SCAN takes HSE06's band edges.", "formation_energy_from_the_elements_in_mid_gap": {"about": "The guest comes from its element at 0 K, and any atom that it replaces returns to its own, so no compound limits their chemical potentials. The Fermi level is in the middle of HSE06's gap, and each method has its own lowest charge there. The elements have r²SCAN's structures and magnetic orders in each method, but for weak moments and moves worth under 0.05 eV, and any change that r²SCAN found in a larger supercell is added in each. Unless it's noted otherwise, the r²SCAN and rev-vdW-DF2 values are VASP's, shifted by our DFT code's difference from it on single points in r²SCAN. The HSE06 value comes from the same code and supercells as its levels, with no dispersion forces. The rev-vdW-DF2 value comes from single points in VASP on r²SCAN's structures and spins, at each charge within 0.5 eV of the lowest in r²SCAN. HSE06's and rev-vdW-DF2's formation energies haven't been checked against measurements.", "r²SCAN": {"program": "VASP, shifted towards our DFT code", "charge": 1, "energy_eV": -0.48}, "HSE06": {"program": "our DFT code", "charge": 1, "energy_eV": -0.45, "by_charge_with_fermi_level_at_valence_band_top_eV": {"+1": -1.76}}, "rev-vdW-DF2": {"program": "VASP, shifted towards our DFT code", "charge": 1, "energy_eV": -0.53}, "agreement": {"on_the_sign": "they agree", "spread_eV": 0.08, "spread_as_percent_of_the_mean_size": 16}}, "explaining_quantities": {"about": "These are for the first supercell, and the charges that came out stable, except those whose energy is only an estimate. Each functional relaxes from the last one's structure, and stops once it's predicted to gain under 8 meV more (16 in r²SCAN, after its first step), so distances may be a few hundredths of an Å off its own minimum, or still the last one's. One k-point can split bonds that should be equal, by as much as 6% for a soft centre in a narrow gap, and so a splitting of that size doesn't show a real distortion. A guest's move off its site may be false too. Orbitals are Kohn–Sham ones at the supercell's one k-point, which misses the band edges, and count from that functional's own valence-band top with no correction for the cell's charge, so they aren't transition levels. The nearest atoms needn't all be bonded.", "host_band_edges_on_r²SCAN's_structure_with_the_mean_potentials_aligned": {"r²SCAN": {"valence_band_top_eV": 0.0, "conduction_band_bottom_eV": 2.12}, "HSE06": {"valence_band_top_eV": -0.35, "conduction_band_bottom_eV": 2.29}}, "host_static_permittivity_in_r²SCAN_principal_values": [8.8, 8.8, 8.8], "r²SCAN": {"moments_and_shares": "within VASP's atomic spheres", "nearest_atoms_of_the_replaced_atom_Å": {"Se": [2.46, 2.46, 2.47, 2.47]}, "by_charge": {"+1": {"nearest_atoms_Å": {"Se": [2.41, 2.41, 2.41, 2.41]}, "guest_off_its_site_Å": 0.01, "largest_move_of_a_host_atom_Å": 0.06, "the_cell's_moment_μB": 0, "highest_filled_orbital": {"eV": -0.49, "percent_on_the_guest": 0}, "lowest_empty_orbital": {"eV": 3.44, "percent_on_the_guest": 6}}}}, "HSE06": {"moments_and_shares": "Hirshfeld's and Voronoi's, in our DFT code", "nearest_atoms_of_the_replaced_atom_Å": {"Se": [2.46, 2.46, 2.47, 2.47]}, "by_charge": {"+1": {"nearest_atoms_Å": {"Se": [2.41, 2.41, 2.41, 2.41]}, "guest_off_its_site_Å": 0.01, "largest_move_of_a_host_atom_Å": 0.06, "the_cell's_moment_μB": 0, "highest_filled_orbital": {"eV": -0.51, "percent_on_the_guest": 0}, "lowest_empty_orbital": {"eV": 3.99, "percent_on_the_guest": 10}}}}, "DD-RSH-CAM": {"moments_and_shares": "Hirshfeld's and Voronoi's, in our DFT code", "nearest_atoms_of_the_replaced_atom_Å": {"Se": [2.47, 2.47, 2.47, 2.47]}, "by_charge": {"+1": {"nearest_atoms_Å": {"Se": [2.39, 2.39, 2.39, 2.39]}, "guest_off_its_site_Å": 0.0, "largest_move_of_a_host_atom_Å": 0.08, "the_cell's_moment_μB": 0, "highest_filled_orbital": {"eV": -0.5, "percent_on_the_guest": 0}, "lowest_empty_orbital": {"eV": 4.7, "percent_on_the_guest": 10}}}}}, "structure": {"host": {"relaxed_in": "r²SCAN", "relaxed_by": "our DFT code", "cell": {"a": 5.738}, "sites": [["Mg", "1a", 0, 0, 0], ["Zn", "3c", 0, 0.5, 0.5], ["Se", "4e", 0.2562, 0.2562, 0.2562]], "starting_structure": "an ordered model of a disordered alloy, made by putting other elements into a structure from the Materials Project or the Crystallography Open Database and relaxing it with the learned potential PET-OMat"}, "defect_in_r²SCAN": {"supercell_vectors_Å": [[-5.738, -5.738, 5.738], [-5.738, 5.738, 5.738], [-5.738, 0.0, -11.475]], "the_16_nearest_atoms_from_the_guest_by_charge_Å": {"+1": [["Se", 1.44, 1.36, 1.37], ["Se", -1.43, 1.36, -1.37], ["Se", 1.43, -1.37, -1.38], ["Se", -1.44, -1.37, 1.37], ["Mg", -0.02, 2.87, 2.88], ["Mg", 0.02, -2.88, 2.88], ["Zn", 2.87, -2.89, 0.04], ["Mg", 0.02, 2.87, -2.89], ["Mg", -0.03, -2.88, -2.88], ["Zn", -2.89, 2.88, 0.03], ["Zn", -2.88, -2.89, -0.05], ["Zn", 2.89, 2.89, -0.03], ["Zn", -2.88, -0.04, -2.9], ["Zn", 2.89, 0.04, -2.9], ["Zn", -2.89, 0.04, 2.89], ["Zn", 2.89, -0.05, 2.89]]}}}, "notes": {"on all the methods": ["Charges from +1 to −3 were calculated, in a supercell of 48 atoms whose images lie 9.9 Å apart. There, at one mean-value k-point, away from Γ, VASP relaxed 24 defect structures with PBEsol, and then, with r²SCAN, the best at each charge that the defect held. A relaxation stops, often at its first step in the second functional, once it is predicted to gain under 4 meV more in the first or 8 meV in the second (16 after its first step), and that gain is counted. One that runs out of steps may have up to 50 meV left. The size correction (after Kumagai and Oba) uses a static permittivity of 8.8. Of the structures in PBEsol, 4 began from random distortions, at a charge of +1. Where PBEsol left other forms near the best there, the lowest few were relaxed in r²SCAN too. Last, five in PBEsol began from the best structure of a nearby charge. That stage found no clearly lower state that is counted.", "Only the nearest neighbours are listed, so longer bonds may be left out.", "Every value leaves out spin–orbit coupling, which in r²SCAN narrows the host's gap by 0.12 eV (6%).", "The host was relaxed with its symmetry kept. On a coarser k-mesh that both codes took, VASP's gap with the supercell's PAW files differs from our DFT code's in HSE06 by −0.017 eV (−0.7%), and in DD-RSH-CAM by −0.040 eV (−1.2%).", "DD-RSH-CAM's share of exact exchange comes from the electronic permittivity in r²SCAN, and wasn't made self-consistent. Fitted to the screening in the random-phase approximation on r²SCAN's bands, its inverse range is 1.21 Å⁻¹.", "The search can still miss a lower structure. In 91 settled defects of a random sample, twelve further random starting structures at each charge that they held lowered the least energy at some Fermi level by over 0.1 eV in 11, in r²SCAN's first supercell. The median of those falls was 0.4 eV (17% of the gap), and the largest 1.9 eV. Counting unstable charges too, 27 of 424 states fell by over 0.1 eV. This record's values include no such further random structures.", "To scale any error here, 0.1 eV is 3.8% of this crystal's gap in HSE06. The tests and other runs of ours that the methods' notes cite mostly used earlier builds of the programs."], "on r²SCAN": ["Aligned by the mean electrostatic potential, HSE06's valence-band top lies 0.35 eV below r²SCAN's, and its conduction-band bottom 0.17 eV above r²SCAN's, whose gap is 2.12 eV with the supercell's settings. Unless it is said below, a deep level stays put while those edges move, so its depth changes by that edge's shift.", "With r²SCAN, VASP also relaxed the states that are stable or nearly so in a larger supercell, of 96 atoms whose images lie 14.1 Å apart, and corrected them likewise. That changed their energies by −0.01 eV at +1. The results include those changes, while the structures are the first cell's. Any other charge takes the change of the nearest one that was repeated. Counting from the valence-band top, the first cell alone gave (+1/0) shallow, about 0.028 eV from the conduction-band bottom by a hydrogen-like model.", "The level (+1/0) is shallow: no deeper state of its electron was found by a search that began in PBEsol, and a hydrogen-like model with a calculated band mass of 0.16 free-electron masses binds it by roughly 0.028 eV. No negative state was found to be stable in the gap (though the crossing (+1/−1) lies only 0.38 eV inside the conduction band).", "At a charge of +1, it has 4 Se at 2.41 Å, where Zn had 4 Se at 2.46 Å.", "At a charge of −1 it or the atoms near it can rearrange, but the best such structure that was found misses being stable by 0.78 eV where it comes nearest: it has 1 Zn at 2.44 Å and 3 Se at 2.46 Å, where Zn had 4 Se at 2.46 Å (of which 1 Se is now 2.97 Å away), and lies 0.8 Å off the site, and one Zn atom has moved 1.3 Å towards the defect's site.", "These energies put the crystal 14 meV per atom above its competing phases of other formulas, which is within the functional's error, so it is taken as level with them, which narrows the chemical potentials' range or fixes them.", "With the Fermi level at the valence-band top, the formation energy is 8.23 eV at a charge of −2 and 11.81 eV at −3. By these runs those charges are never stable, and in a larger cell the defect may not keep them.", "With the Fermi level less than 1.74 eV above the valence-band top its energy is below zero, so it would form until it had pushed the Fermi level back.", "HSE06 often makes so wide a gap too narrow, by a few tenths of an eV or, in the widest, by over 2 eV, so levels may lie further from one edge or both than is given, and one just inside the true gap may be missed. The edges' error also passes into the formation energies of charged states, and of those with a shallow or localised carrier.", "The chemical potentials rest on energies at 0 K in r²SCAN, by our DFT code, of the elements, the host and any competing phases, each relaxed within its symmetry and searched for lower magnetic states in small cells. Those phases were picked from lists of known and predicted crystals by earlier calculations and learned potentials' estimates, so one may have been missed. Unmeasured cells that seem to be only the host with a little of the guest weren't counted."], "on HSE06": ["Our DFT code then relaxed the perfect cell and five of the defect's structures in HSE06, on the same lattice. The perfect cell's atoms hardly moved. The valence-band top and the gap of 2.64 eV are HSE06's by our DFT code for the crystal's own cell, whose atoms were relaxed likewise, but on a k-mesh and with its symmetry kept. That hardly changed the gap.", "At each structure's end our DFT code searched for a lower electronic state, with the net spin free. The atoms were held in that search, so it can miss a state that is lower only once they have moved. For the states that count it found none more than 0.03 eV lower.", "With r²SCAN, VASP also relaxed the states that are stable or nearly so in a larger supercell, of 96 atoms whose images lie 14.1 Å apart, and corrected them likewise. That changed their energies by −0.01 eV at +1. HSE06 wasn't run in that cell, and its energies at those charges are given the same changes. Any other charge takes the change of the nearest one that was repeated.", "As the Fermi level rises through the gap, the defect's charge goes from +1 to 0. (+1/0) is shallow: no deeper state of its electron was found, and a hydrogen-like model with a calculated band mass of 0.16 free-electron masses binds it by roughly 0.028 eV. No negative state was found to be stable in the gap (though the crossing (+1/−1) lies only 0.46 eV inside the conduction band).", "Counting from the valence-band top, the study from r²SCAN's energies, in the same gap, has (+1/0) shallow, about 0.028 eV from the conduction-band bottom by a hydrogen-like model.", "At a charge of +1, it has 4 Se at 2.41 Å, where Zn had 4 Se at 2.46 Å.", "The defect's own relaxation in HSE06 gained 0.00 eV at +1, 0.03 eV at 0, 0.01 eV at −1, 0.01 eV at −2 and 0.01 eV at −3.", "A shallow level's depth isn't the hybrid's own, since the model takes the mass and permittivity that the study in r²SCAN used. HSE06 often makes so wide a gap too narrow, by a few tenths of an eV or, in the widest, by over 2 eV, so levels may lie further from one edge or both than is given, and one just inside the true gap may be missed."], "on DD-RSH-CAM": ["Our DFT code then relaxed the perfect cell and five of the defect's structures in DD-RSH-CAM, on the same lattice. The perfect cell's atoms moved by up to 0.02 Å, which gained 0.03 eV, and the defect's structures were given the same moves beforehand. The valence-band top and the gap of 3.37 eV are DD-RSH-CAM's by our DFT code for the crystal's own cell, whose atoms were relaxed likewise, but on a k-mesh and with its symmetry kept. That widened the gap by 0.01 eV. DD-RSH-CAM's share of exact exchange falls from 100% at short range to 17% at long range, which is the inverse of the crystal's electronic permittivity, and is half way between at 0.4 Å.", "At each structure's end our DFT code searched for a lower electronic state, with the net spin free. The atoms were held in that search, so it can miss a state that is lower only once they have moved. For the states that count it found none more than 0.03 eV lower.", "With r²SCAN, VASP also relaxed the states that are stable or nearly so in a larger supercell, of 96 atoms whose images lie 14.1 Å apart, and corrected them likewise. That changed their energies by −0.01 eV at +1. DD-RSH-CAM wasn't run in that cell, and its energies at those charges are given the same changes. Any other charge takes the change of the nearest one that was repeated.", "As the Fermi level rises through the gap, the defect's charge goes from +1 to 0. (+1/0) is shallow: no deeper state of its electron was found, and a hydrogen-like model with a calculated band mass of 0.16 free-electron masses binds it by roughly 0.028 eV. No negative state was found to be stable in the gap (though the crossing (+1/−1) lies only 0.21 eV inside the conduction band).", "Counting from the valence-band top, the study from r²SCAN's energies, in HSE06's gap of 2.6 eV, has (+1/0) shallow, about 0.028 eV from the conduction-band bottom by a hydrogen-like model.", "At a charge of +1, it has 4 Se at 2.39 Å, where Zn had 4 Se at 2.47 Å.", "At a charge of −1 it can rearrange, but the best such structure that was found misses being stable by 0.44 eV where it comes nearest: it has 4 Se at 2.45 to 2.98 Å and 1 Zn at 2.50 Å, where Zn had 4 Se at 2.47 Å, and lies 0.8 Å off the site, and one Zn atom has moved 1.2 Å towards the defect's site.", "The defect's own relaxation in DD-RSH-CAM gained 0.01 eV at +1, 0.05 eV at 0, 0.05 eV at −1, 0.03 eV at −2 and 0.03 eV at −3.", "A shallow level's depth isn't the hybrid's own, since the model takes the mass and permittivity that the study in r²SCAN used."]}, "run_times": ["HSE06 single point, with a search for lower states, in our DFT code (48 atoms): 113 s on 8 vCPUs (AMD EPYC).", "HSE06 relaxation, with a search for lower states, in our DFT code, 6 runs (48 atoms): 54 to 852 s each on 8 vCPUs (AMD EPYC, Intel Xeon).", "HSE06 band edges of the host in our DFT code (8 atoms): 8 s on 16 vCPUs (AMD EPYC).", "HSE06 relaxation of the host's own cell in our DFT code (8 atoms): 14 s on 8 vCPUs (AMD EPYC).", "HSE06 band edges of the host in our DFT code (8 atoms): 13 s on 8 vCPUs (AMD EPYC).", "DD-RSH-CAM single point, with a search for lower states, in our DFT code (48 atoms): 151 s on 8 vCPUs (AMD EPYC).", "DD-RSH-CAM relaxation, with a search for lower states, in our DFT code, 6 runs (48 atoms): 108 to 525 s each on 8 vCPUs (AMD EPYC, Intel Xeon).", "DD-RSH-CAM band edges of the host in our DFT code (8 atoms): 13 s on 16 vCPUs (AMD EPYC).", "DD-RSH-CAM relaxation of the host's own cell in our DFT code (8 atoms): 32 s on 8 vCPUs (Intel Xeon).", "DD-RSH-CAM band edges of the host in our DFT code (8 atoms): 18 s on 8 vCPUs (Intel Xeon).", "HSE06 single point of a reference in our DFT code, 2 runs (1 to 2 atoms): 11 to 15 s each on 8 vCPUs (AMD EPYC).", "r²SCAN single point, with a search for lower states, in our DFT code, 2 runs (48 atoms): 36 to 40 s each on 8 vCPUs (AMD EPYC).", "r²SCAN single point of a reference in our DFT code, 2 runs (1 to 2 atoms): 3 to 4 s each on 8 vCPUs (AMD EPYC)."]}